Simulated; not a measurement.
{"formula": "Zr5Sb3S", "space_group": "P6_3/mcm", "property": "plasma frequency and Fermi velocity", "method": {"name": "r²SCAN", "program": "The DFT code and BoltzTraP2 26.3.1", "known_error": "In our tests on 28 metals, its plasma frequencies missed the measured ones by 13% in the median and were mostly too high, most of all in the magnets Fe and FeSn, at 1.7 and 2.6 times the measured."}, "notes": ["BoltzTraP2 interpolated the bands from 832 irreducible k-points. The sums over the Fermi surface are at 300 K, without spin–orbit coupling. The plasma frequency is Drude's, unscreened. All electrons are taken to have one mean free path λ, which isn't calculated. Correlations that make electrons heavier are left out."], "values": {"plasma_frequency_eV": 2.86, "rms_fermi_velocity_1e5_m_per_s": 3.68, "resistivity_times_mean_free_path_1e-16_ohm_m2": 24.1, "lowest_plasma_frequency_eV": 2.42, "highest_plasma_frequency_eV": 3.57, "resistivity_times_mean_free_path_along_best_axis_1e-16_ohm_m2": 15.9, "resistivity_times_mean_free_path_along_worst_axis_1e-16_ohm_m2": 32.3}, "structure": {"cell": {"a": 8.463, "c": 6.089}, "sites": [["Zr", "4d", "1/3", "2/3", 0], ["Zr", "6g", 0.2507, 0, 0.25], ["Sb", "6g", 0.6022, 0, 0.25], ["S", "2b", 0, 0, 0]], "relaxed_in": "r²SCAN", "starting_structure": "a calculated one from the Materials Project"}, "ground_state": {"method": "r²SCAN", "program": "dft", "energy_above_hull_meV_per_atom": 0, "magnetic_order": "none"}, "notes_on_the_results": {"notes": ["The plasma frequency is 2.42 eV in the ab plane and 3.57 along c, with a root mean square of 2.86. On their own k-mesh, these sums have 0.48 states per eV and atom at the Fermi level.", "The resistivity times λ is 32.3 × 10⁻¹⁶ Ω m² in the ab plane and 15.9 along c, with a harmonic mean of 24.1."]}, "run_times": {"this_property": ["r²SCAN single point with band energies, 9 runs (18 atoms, 175 k-points): from 11 s (bands at 35 k-points) to 83 s (bands at 832 k-points) on 16 vCPUs, summing to 5.8 min.", "BoltzTraP2, band interpolation and Boltzmann transport, 5 runs (18 atoms): from 2 s (8 bands, 35 irreducible k-points) to 9 s (9 bands, 832 irreducible k-points) on 4 vCPUs (Intel Xeon), summing to 21 s.", "Together these used 94 vCPU-minutes."]}}